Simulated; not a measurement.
{"formula": "Tl3La2CeTe6", "space_group": "C2/m", "property": "electric field gradients and quadrupole couplings", "method": {"name": "r²SCAN+rVV10", "program": "dft", "known_error": "In our tests on 74 crystals, none a known magnet or with a U, 83 quadrupole couplings lay typically 10% from the measured ones, but small ones can be far off, and in four salts with nearly degenerate d orbitals Fe's Mössbauer splittings were mostly 1.6 to 3 times too large."}, "notes": ["The gradients are for atoms at rest. Vzz is the tensor's principal value of largest size. A coupling is the size of eQVzz/h, for the isotope's tabulated quadrupole moment Q (Stone, IAEA, INDC(NDS)-0833, 2021). A site's number counts its element's sites in the structure's order.", "Spin–orbit coupling is left out, which can move the gradients at and beside Tl, Ce and Te. In our tests it moved some heavy elements' by next to nothing, and Bi's in Bi₂Se₃ by over half.", "We haven't compared a gradient at Tl1 and Tl2 with measurement, so the known error doesn't cover it.", "The gradients are those of the magnetic state, whose order, uneven filling of the orbitals or slight distortion can give a site a gradient or an asymmetry that the structure's symmetry forbids. Where it makes a site's atoms differ, the largest is given. An NQR line leaves out the hyperfine field of that order, which would split it.", "The remaining notes are on the crystal's structure and ground state.", "r²SCAN leaves the 4f electron of trivalent Ce at the Fermi level, which can make an insulator a metal. A partly filled 4f shell has several states in r²SCAN, and a calculation can end in one that is up to 0.1 eV per atom above the lowest.", "r²SCAN+rVV10 can choose the wrong magnetic order, or give one to a crystal that really has none."], "caution": "The crystal's structure or ground state is in some doubt; see the notes after the results.", "values": {"sites": {"Tl1": {"Vzz_1e21_V_per_m2": -2.25, "asymmetry": 0.34}, "Tl2": {"Vzz_1e21_V_per_m2": -2.16, "asymmetry": 0.12}, "La": {"Vzz_1e21_V_per_m2": 1.19, "asymmetry": 0.07, "Vzz_axis": "at 55° to its shortest bond (to Te)", "isotope": "139La", "quadrupole_coupling_size_MHz": 5.93, "highest_NQR_line_MHz": 1.27}, "Ce": {"Vzz_1e21_V_per_m2": null}, "Te1": {"Vzz_1e21_V_per_m2": 3.25, "asymmetry": 0.01}, "Te2": {"Vzz_1e21_V_per_m2": 3.24, "asymmetry": 0.02}}}, "structure": {"cell": {"a": 8.001, "b": 13.857, "c": 8.468, "beta": 108.36}, "sites": [["Tl", "2a", 0, 0, 0], ["Tl", "4g", 0, 0.3327, 0], ["La", "4h", 0, 0.1665, 0.5], ["Ce", "2d", 0, 0.5, 0.5], ["Te", "4i", 0.2443, 0, 0.7254], ["Te", "8j", 0.2403, 0.3345, 0.7245]], "relaxed_in": "r²SCAN+rVV10", "starting_structure": "a calculated one from the Alexandria database"}, "ground_state": {"method": "r²SCAN+rVV10", "program": "dft", "energy_above_hull_meV_per_atom": 0, "magnetic_order": "ferromagnetic", "kind_of_order_is_decided_in_this_method": false}, "notes_on_the_results": {"notes": ["In 10²¹ V/m², Vzz comes out as +0.52 (asymmetry 0.28) at Ce. That isn't given as a value, since the f shell may be partly filled, and this calculation can't be relied on for which of its orbitals are filled.", "The remaining notes are on the crystal's structure and ground state.", "The magnetic order is undecided, since the lowest states are too close to rank with confidence.", "The magnetic order is in doubt, since the runs that ranked the orders may have filled the orbitals differently.", "Beside the open 4f shell of trivalent Ce, the gap in r²SCAN+rVV10 usually opens at the 4f levels, and one of this size was typically a third of HSE06's in our tests."]}, "run_times": {"this_property": ["r²SCAN+rVV10 single point with electric field gradients, 2 runs (12 atoms, 100 k-points, spin-polarised): 2.8 to 4.0 min each on 16 vCPUs."]}}